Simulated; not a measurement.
{"material": "amorphous SiO₂/largely crystalline HfO₂ with an oxide layer of 75% Al and 25% B", "family": "dipole layers between amorphous silica and largely crystalline hafnia", "design": {"dopant": "Al", "codopant": "B", "share": 25}, "added_cations_1e14_per_cm2": {"Al": 5.44, "B": 1.81}, "method": "Learned potentials made this structure. NEP89 quenched the two films, and PET-MAD relaxed them, and then, with every mass set to 25 u, melted the middle of the stack at 5000 K, held it at 3200 K for 4.5 ps, cooled it to 1400 K in 9 ps and then to 100 K, and relaxed it. r²SCAN at 500 eV (PAW, Γ point, dipole correction) then relaxed it for up to 12 steps, towards 0.12 eV/Å. Atoms tagged 0 stayed where the potentials put them, and those tagged 2 moved as one body. The undoped stacks' and crystalline oxides' values were calculated beforehand in the DFT code, with the same PAW files. A threshold shift is the vacuum step of a blank, which is the same stack with a layer of HfO₂, less this stack's.", "check_against_measurements": "This method missed its check: for six elements, differences between mean shifts were 0.32 V off, where 0.25 was allowed and predicting no change gives 0.44. That supports a large change's direction, and not its size. The other quantities are unchecked. Measured with Al alone, in other stacks: +40 mV for each 10¹⁴/cm² (Suarez-Segovia et al., IEEE Electron Device Letters), and +0.12 V for 0.56 nm of its oxide (Zheng et al., IEEE Transactions on Electron Devices, 2022). No measured shift was compared for B.", "limits": "There is no silicon channel, gate metal or fixed charge, and the layer was put at the interface by hand. The potentials have no explicit long-range electrostatics. PET-MAD's energies favour large dipoles more than r²SCAN's do, so it probably exaggerates differences between layers. The slab's free faces can set its gap. The melt's height is fixed by an assumed volume for each oxide, which the added thickness mostly repeats.", "note": "This is one small glass. Its step scatters from glass to glass by 0.6 to 1.2 V, depending on the layer, so only the mean of many is a prediction. A state's shares are as the DFT code divides it among the atoms, and another division would give other shares.", "zero_of_the_shifts": "The blank only adds HfO₂ to HfO₂, which should shift nothing, yet its vacuum step lies 0.26 ± 0.05 V from that of the stack with no layer, for an unknown cause. So the zero of these shifts is unsure by about that much, and those from the blank were mostly more negative than the measured ones.", "threshold_shift_of_all_cells_V": {"mean": 0.13, "standard_error": 0.077, "cells": 128, "mean_from_the_stack_with_no_layer": 0.394}, "r2SCAN": {"vacuum_step_hafnia_less_silica_eV": -1.789, "slab_gap_eV": 4.072, "highest_filled_state_shares": {"Si": 0.0, "O": 0.95, "Hf": 0.01, "Al": 0.04, "B": 0.0}, "lowest_empty_state_shares": {"Si": 0.0, "O": 0.4, "Hf": 0.6, "Al": 0.0, "B": 0.0}, "threshold_shift_V": -0.232, "largest_force_left_eV_per_angstrom": 0.058, "dopants": {"Al": {"effective_coordination_number": 3.91, "oxygen_bond_angstrom": 1.775, "share_of_its_oxygens_on_Si": 0.33, "share_of_its_oxygens_on_Hf": 0.62}, "B": {"effective_coordination_number": 2.96, "oxygen_bond_angstrom": 1.372, "share_of_its_oxygens_on_Si": 0.17, "share_of_its_oxygens_on_Hf": 0.83}}, "Si_O_Si_bridges": 44, "oxygens_on_one_Si": 8, "O_O_bonds": 0}, "structure_from_the_learned_potentials": {"cell_angstrom": [10.5, 10.5, 28.0], "elements": "Si O O Si O O Si O O O O O O O O O O O Si Si O Si O O O O Si Si O O Si O O Si Si O Si O Si Si O O O O Si Si O O O O O O O Si Si O O O Si Si Si O O Si O O O Si O O O Si O Hf Hf O Hf O O O Hf O O Hf O O O O O O Hf Hf Hf O O O O Hf O Hf Hf O O Hf Hf O O Hf O Hf Hf O Hf O Hf O Hf O O O O O Hf O O Hf O O O Hf O O O O O O O O O O O Hf O Hf O O O O O Al O O O B Al Al Al O Al O B O O Al", "tags": "11011001011100100110111101100100010001010000011110010010001101101000101011122212211221222112121122221112122112222112111122112212112121122122111211111111111111111111", "positions_angstrom": [[5.083, 1.21, 13.183], [10.027, 9.84, 10.038], [6.627, 9.704, 5.183], [9.595, 0.584, 10.999], [2.07, 6.243, 11.642], [6.718, 4.893, 7.377], [4.509, 2.993, 8.09], [5.886, 2.924, 8.939], [7.6, 8.615, 7.474], [10.002, 0.22, 12.518], [7.628, 6.685, 11.918], [6.631, 9.712, 9.634], [5.556, 5.339, 5.039], [1.045, 4.351, 5.7], [3.944, 9.919, 9.705], [8.348, 3.036, 8.04], [1.243, 9.675, 5.314], [7.414, 4.783, 9.964], [1.926, 7.219, 10.38], [0.204, 8.68, 6.09], [6.252, 7.618, 14.082], [6.721, 10.406, 11.102], [1.42, 2.122, 13.59], [0.527, 7.165, 9.603], [4.457, 6.346, 7.159], [8.007, 0.859, 11.002], [2.534, 10.238, 10.475], [7.862, 9.688, 6.259], [9.864, 2.401, 6.003], [1.981, 2.869, 10.895], [4.021, 10.445, 8.199], [7.293, 3.114, 5.592], [2.915, 6.08, 5.066], [1.1, 2.254, 9.59], [3.371, 5.82, 8.222], [4.822, 3.277, 6.51], [7.117, 3.914, 8.62], [8.702, 7.832, 9.451], [1.555, 5.878, 5.956], [6.744, 6.044, 10.725], [3.652, 4.265, 8.639], [3.831, 10.454, 5.079], [1.917, 5.953, 7.537], [3.85, 1.557, 8.289], [6.113, 4.17, 6.038], [2.413, 2.059, 12.296], [5.361, 5.522, 11.593], [3.261, 6.803, 9.497], [6.246, 1.961, 13.987], [1.891, 1.73, 5.932], [5.171, 9.845, 7.218], [1.724, 0.747, 9.46], [8.015, 0.734, 6.748], [0.844, 2.901, 6.436], [7.437, 7.922, 12.971], [9.223, 9.119, 5.582], [2.683, 10.059, 7.364], [0.941, 3.118, 8.05], [10.168, 8.479, 9.17], [7.236, 8.343, 9.021], [2.395, 0.167, 5.877], [1.944, 8.788, 10.751], [6.904, 9.202, 12.158], [8.362, 2.306, 6.569], [2.546, 0.479, 11.891], [4.749, 7.971, 5.16], [0.517, 7.113, 5.698], [4.431, 6.442, 5.545], [6.288, 7.127, 9.598], [0.293, 8.938, 7.697], [10.16, 1.957, 10.29], [5.069, 9.499, 5.618], [7.96, 3.678, 15.756], [0.909, 9.048, 18.722], [3.593, 7.886, 17.524], [3.738, 9.181, 21.141], [4.855, 7.433, 21.43], [6.22, 0.43, 22.902], [9.381, 0.446, 15.312], [3.736, 5.686, 21.142], [4.853, 0.432, 21.427], [8.767, 2.219, 17.898], [4.585, 5.956, 17.38], [7.519, 9.175, 22.531], [3.738, 2.184, 21.14], [10.206, 7.362, 19.158], [8.988, 5.679, 21.142], [6.264, 2.176, 20.944], [8.663, 0.426, 22.953], [8.75, 8.342, 13.742], [6.823, 2.044, 18.793], [2.27, 9.18, 22.535], [0.979, 2.182, 18.766], [3.414, 3.933, 22.954], [2.934, 0.803, 15.906], [0.005, 3.833, 19.374], [8.663, 3.924, 22.952], [4.852, 3.934, 21.428], [8.668, 7.427, 22.959], [7.515, 2.175, 22.528], [5.522, 6.101, 15.443], [4.988, 7.563, 19.276], [5.405, 2.13, 17.409], [2.267, 2.182, 22.53], [4.01, 3.82, 17.567], [0.971, 3.932, 22.904], [8.989, 9.175, 21.141], [6.24, 5.885, 18.738], [7.557, 7.546, 18.863], [10.107, 7.427, 21.433], [10.103, 3.927, 21.428], [1.018, 9.17, 20.951], [7.518, 5.676, 22.531], [5.121, 4.105, 15.82], [8.978, 7.287, 17.304], [3.419, 7.434, 22.961], [6.386, 9.221, 18.876], [7.333, 4.145, 18.562], [0.482, 1.459, 16.948], [10.312, 7.439, 15.791], [6.266, 9.173, 20.947], [6.226, 7.427, 22.904], [4.006, 0.571, 17.54], [4.914, 4.162, 19.281], [6.221, 3.93, 22.902], [2.267, 5.682, 22.534], [2.818, 9.738, 18.493], [1.014, 2.176, 20.946], [4.011, 8.08, 12.571], [1.16, 0.904, 15.13], [6.265, 5.677, 20.946], [5.124, 9.315, 17.294], [1.016, 5.676, 20.948], [7.588, 0.18, 18.151], [2.192, 7.164, 18.789], [3.413, 0.433, 22.952], [8.987, 2.174, 21.138], [5.51, 0.798, 11.643], [0.976, 7.426, 22.909], [0.972, 0.432, 22.903], [2.096, 4.46, 17.706], [0.871, 5.604, 18.775], [2.943, 2.13, 18.396], [10.103, 0.426, 21.429], [6.47, 4.792, 13.718], [9.675, 5.384, 17.512], [4.728, 10.376, 14.025], [5.294, 0.47, 19.366], [1.723, 8.515, 16.658], [9.586, 9.818, 13.953], [7.106, 6.422, 16.704], [4.15, 7.646, 15.48], [9.713, 9.301, 17.527], [0.76, 8.392, 15.68], [4.684, 8.659, 14.023], [3.627, 6.476, 12.298], [8.606, 3.922, 17.306], [3.905, 2.353, 12.894], [9.214, 0.567, 17.13], [4.251, 5.464, 13.608], [5.416, 5.127, 12.96], [0.146, 0.421, 19.337], [0.758, 9.371, 14.663], [6.537, 3.374, 14.886]]}, "structure_after_r2SCAN": {"cell_angstrom": [10.5, 10.5, 28.0], "elements": "Si O O Si O O Si O O O O O O O O O O O Si Si O Si O O O O Si Si O O Si O O Si Si O Si O Si Si O O O O Si Si O O O O O O O Si Si O O O Si Si Si O O Si O O O Si O O O Si O Hf Hf O Hf O O O Hf O O Hf O O O O O O Hf Hf Hf O O O O Hf O Hf Hf O O Hf Hf O O Hf O Hf Hf O Hf O Hf O Hf O O O O O Hf O O Hf O O O Hf O O O O O O O O O O O Hf O Hf O O O O O Al O O O B Al Al Al O Al O B O O Al", "tags": "11011001011100100110111101100100010001010000011110010010001101101000101011122212211221222112121122221112122112222112111122112212112121122122111211111111111111111111", "positions_angstrom": [[5.304, 1.403, 13.034], [10.062, 9.97, 9.957], [6.627, 9.704, 5.183], [9.703, 0.75, 10.897], [2.186, 6.394, 11.714], [6.718, 4.893, 7.377], [4.509, 2.993, 8.09], [5.88, 2.944, 8.957], [7.6, 8.615, 7.474], [10.187, 0.404, 12.385], [7.765, 6.814, 11.776], [6.699, 9.838, 9.55], [5.556, 5.339, 5.039], [1.045, 4.351, 5.7], [3.984, 9.929, 9.706], [8.348, 3.036, 8.04], [1.243, 9.675, 5.314], [7.466, 4.835, 9.919], [1.972, 7.314, 10.418], [0.204, 8.68, 6.09], [6.525, 7.826, 13.911], [6.874, 10.571, 10.978], [1.636, 2.434, 13.427], [0.556, 7.262, 9.674], [4.457, 6.346, 7.159], [8.123, 1.059, 10.87], [2.611, 10.312, 10.508], [7.862, 9.688, 6.259], [9.864, 2.401, 6.003], [2.18, 2.987, 10.747], [4.021, 10.445, 8.199], [7.293, 3.114, 5.592], [2.915, 6.08, 5.066], [1.21, 2.33, 9.547], [3.371, 5.82, 8.222], [4.822, 3.277, 6.51], [7.117, 3.914, 8.62], [8.731, 7.94, 9.487], [1.555, 5.878, 5.956], [6.839, 6.136, 10.637], [3.652, 4.265, 8.639], [3.831, 10.454, 5.079], [1.917, 5.953, 7.537], [3.85, 1.557, 8.289], [6.113, 4.17, 6.038], [2.633, 2.251, 12.162], [5.443, 5.644, 11.471], [3.255, 6.834, 9.485], [6.504, 2.157, 13.776], [1.891, 1.73, 5.932], [5.171, 9.845, 7.218], [1.772, 0.791, 9.492], [8.015, 0.734, 6.748], [0.844, 2.901, 6.436], [7.704, 8.083, 12.797], [9.223, 9.119, 5.582], [2.683, 10.059, 7.364], [0.941, 3.118, 8.05], [10.199, 8.558, 9.184], [7.272, 8.429, 9.016], [2.395, 0.167, 5.877], [1.98, 8.886, 10.817], [7.178, 9.39, 12.03], [8.362, 2.306, 6.569], [2.722, 0.635, 11.881], [4.749, 7.971, 5.16], [0.517, 7.113, 5.698], [4.431, 6.442, 5.545], [6.322, 7.212, 9.542], [0.293, 8.938, 7.697], [10.278, 2.13, 10.256], [5.069, 9.499, 5.618], [8.305, 3.947, 15.455], [1.323, 9.321, 18.429], [3.987, 8.142, 17.272], [4.183, 9.457, 20.842], [5.3, 7.708, 21.131], [6.665, 0.706, 22.603], [9.701, 0.611, 15.117], [4.181, 5.962, 20.842], [5.298, 0.707, 21.128], [9.11, 2.492, 17.599], [4.958, 6.177, 17.152], [7.964, 9.451, 22.232], [4.183, 2.46, 20.84], [10.611, 7.624, 18.866], [9.433, 5.954, 20.843], [6.709, 2.452, 20.645], [9.108, 0.701, 22.653], [9.042, 8.459, 13.564], [7.2, 2.314, 18.497], [2.715, 9.456, 22.235], [1.422, 2.487, 18.467], [3.859, 4.209, 22.655], [3.219, 1.072, 15.636], [0.382, 4.099, 19.088], [9.108, 4.2, 22.652], [5.297, 4.21, 21.128], [9.112, 7.703, 22.659], [7.96, 2.451, 22.229], [5.853, 6.311, 15.232], [5.396, 7.836, 18.99], [5.812, 2.349, 17.085], [2.712, 2.458, 22.23], [4.397, 4.032, 17.318], [1.416, 4.208, 22.604], [9.434, 9.451, 20.842], [6.649, 6.148, 18.45], [7.956, 7.815, 18.58], [10.552, 7.703, 21.134], [10.548, 4.203, 21.129], [1.463, 9.446, 20.651], [7.963, 5.952, 22.232], [5.483, 4.311, 15.601], [9.366, 7.539, 17.028], [3.864, 7.71, 22.661], [6.78, 9.491, 18.58], [7.724, 4.42, 18.26], [0.825, 1.759, 16.685], [10.765, 7.642, 15.581], [6.711, 9.449, 20.647], [6.671, 7.703, 22.605], [4.402, 0.804, 17.185], [5.341, 4.369, 19.004], [6.666, 4.206, 22.603], [2.712, 5.958, 22.234], [3.252, 9.98, 18.212], [1.459, 2.451, 20.647], [4.275, 8.238, 12.392], [1.426, 1.131, 14.881], [6.71, 5.953, 20.646], [5.539, 9.565, 16.98], [1.46, 5.952, 20.649], [8.003, 0.435, 17.907], [2.573, 7.403, 18.484], [3.858, 0.709, 22.653], [9.432, 2.45, 20.839], [5.642, 0.934, 11.499], [1.421, 7.702, 22.61], [1.417, 0.708, 22.604], [2.46, 4.626, 17.49], [1.245, 5.857, 18.477], [3.378, 2.338, 18.113], [10.548, 0.702, 21.129], [6.692, 4.965, 13.483], [10.045, 5.634, 17.226], [5.002, 10.563, 13.893], [5.695, 0.734, 19.063], [2.132, 8.838, 16.384], [9.876, 9.949, 13.786], [7.476, 6.669, 16.445], [4.45, 7.842, 15.266], [10.117, 9.553, 17.265], [1.168, 8.63, 15.426], [4.958, 8.85, 13.821], [3.798, 6.643, 12.218], [8.977, 4.184, 16.993], [4.133, 2.549, 12.739], [9.592, 0.82, 16.92], [4.453, 5.643, 13.533], [5.565, 5.262, 12.826], [0.574, 0.709, 19.03], [1.094, 9.572, 14.387], [6.869, 3.57, 14.646]]}, "run_times": ["melt and quench of 2 cells with the learned potential PET-MAD, 64 runs (164 atoms): 2,180 to 7,327 s each on 4 vCPUs (AMD EPYC, Intel Xeon).", "r²SCAN relaxation, 128 runs (164 atoms): 112 to 1,046 s each on 16 vCPUs (AMD EPYC, Intel Xeon).", "HSE06 single point, 4 runs (164 atoms): 366 to 703 s each on 16 vCPUs (AMD EPYC)."]}